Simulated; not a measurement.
{"formula": "RbHSeO4", "space_group": "P2_12_12_1", "property": "relaxed structure and formation energy", "method": {"name": "r²SCAN", "program": "dft", "known_error": "On oxides and halides in our tests, it missed measured formation enthalpies by 0.07 eV per atom and volumes by 1% on average. Its competing phases and elements may have used any of our builds. Put on one zero, their energies agreed within 0.13 meV per atom in nine of ten, but about one magnetic run in fifty ended in another state."}, "notes": ["A learned potential took the relaxation's first steps, and DFT finished it. No distortion of lower symmetry was looked for, except any that an order of spins or orbitals brings, so the crystal may be unstable against one.", "The hull is built from a list of measured and predicted phases of these elements, in the same method. Most of those were relaxed by a learned potential and then loosely by DFT, which in a few left the potential's cell as it was.", "A label such as O1 counts that element's sites, in the structure's order.", "The formation energy is relative to bcc Rb, H₂ molecules, trigonal Se and O₂ molecules.", "The gap in r²SCAN is typically 20 to 30% too narrow, by our tests."], "structure": {"cell": {"a": 4.596, "b": 7.524, "c": 12.95}, "sites": [["Rb", "4a", 0.1817, 0.0493, 0.3777], ["H", "4a", 0.2176, 0.828, 0.6133], ["Se", "4a", 0.2307, 0.4613, 0.8746], ["O", "4a", 0.0166, 0.6727, 0.3299], ["O", "4a", 0.0292, 0.8202, 0.5722], ["O", "4a", 0.078, 0.5751, 0.7832], ["O", "4a", 0.1575, 0.4188, 0.4709]], "relaxed_in": "r²SCAN", "before_relaxation": {"source": "a calculated one from the Materials Project", "space_group": "P2_12_12_1", "cell": {"a": 4.569, "b": 7.477, "c": 12.853}, "sites": [["Rb", "4a", 0.1799, 0.0503, 0.3783], ["H", "4a", 0.2223, 0.8251, 0.6136], ["Se", "4a", 0.2312, 0.4601, 0.8743], ["O", "4a", 0.0119, 0.6758, 0.3298], ["O", "4a", 0.0304, 0.818, 0.5718], ["O", "4a", 0.0797, 0.574, 0.7807], ["O", "4a", 0.1563, 0.4173, 0.4715]]}}, "values": {"formation_energy_eV_per_atom": -1.194, "energy_above_hull_meV_per_atom": 0, "cohesive_energy_eV_per_atom": 3.62, "band_gap_eV": 4.71, "gap_is_direct": true, "least_direct_gap_eV": 4.71, "density_g_per_cm3": 3.4, "volume_Å3_per_atom": 15.99, "magnetic_order": "none", "dimensions_of_bonding": 3, "is_polar": false, "nearest_neighbours_Å": {"H–O": 1.02, "Se–O": 1.62, "Rb–O": 2.92}, "neighbours": {"Rb": "10 O at 2.92 to 3.59 Å [1 more O at 4.14 Å]", "H": "1 O at 1.02 Å, facing 1 O at 1.56 Å (O–H···O 175°)", "Se": "4 O (2 at 1.62, 1 at 1.64 and 1 at 1.74 Å) [SeO₄ tetrahedron, angles 104 to 114°]", "O1": "1 H at 1.56 Å (bonded to another atom), 1 Se at 1.64 Å and 2 Rb at 2.99 and 3.00 Å", "O2": "1 H at 1.02 Å, 1 Se at 1.74 Å and 2 Rb at 3.13 and 3.27 Å", "O3": "1 Se at 1.62 Å and 3 Rb (1 at 2.92, 1 at 3.27 and 1 at 3.59 Å)", "O4": "1 Se at 1.62 Å and 3 Rb (1 at 2.95, 1 at 3.03 and 1 at 3.12 Å)"}, "shortest_distances_of_other_pairs_Å": {"Rb–Se": 3.7}, "lowest_mixture_of_other_formulas": [{"formula": "Rb2Se2O7", "space_group": "C2/c", "share_of_atoms": 0.662, "formation_energy_eV_per_atom": -1.21, "structure_is_from": "the Materials Project"}, {"formula": "(H3O)(H5O2)(SeO4)·5H2O", "space_group": "Cc", "share_of_atoms": 0.233, "formation_energy_eV_per_atom": -0.987, "structure_is_by_analogy": true}, {"formula": "Rb3HSe2O8", "space_group": "C2/c", "share_of_atoms": 0.105, "formation_energy_eV_per_atom": -1.376, "structure_is_from": "the Materials Project"}], "energy_above_that_mixture_meV_per_atom": -18}, "measured": ["Measured on RbHSeO4 (III, triclinic, P1): density 3.38 g/cm³ (298 K, X-ray).", "Measured on RbHSeO4 (P1): volume 16.14 Å³/atom (diffraction)."], "notes_on_the_results": {"notes": ["Another structure of this formula, a measured one (COD 1541192) in space group P1, lies 1 meV per atom above the crystal, which counts as a tie, and has nearly the same volume.", "The relaxed crystal is itself among the listed phases, one from the Materials Project, and the Materials Project or the COD lists a sample in its space group.", "No moments survive from a start with parallel spins.", "The band gap is direct, at Γ. The valence bands are as high at a point near k = (0.44, 0, 0), to within 0.01 eV. Here k is in the reciprocal axes of the conventional cell."]}, "run_times": {"relaxation_and_ground_state": ["The learned potential PET-MAD, first guess at the structure, which DFT may not use (28 atoms): 17 s on 4 vCPUs (AMD EPYC).", "r²SCAN single point (28 atoms, 24 k-points, spin-polarised): 36 s on 4 vCPUs (AMD EPYC).", "r²SCAN single point (28 atoms, 120 k-points): 18 s on 16 vCPUs (AMD EPYC).", "r²SCAN relaxation (28 atoms, 24 k-points, 7 steps): 17 s on 16 vCPUs (AMD EPYC).", "r²SCAN single point with band energies (28 atoms, 24 k-points, bands at 49 k-points): 18 s on 16 vCPUs (AMD EPYC).", "r²SCAN single point with band energies (28 atoms, 24 k-points, bands at 11 k-points): 27 s on 4 vCPUs (AMD EPYC).", "Together these used 19 vCPU-minutes."]}}